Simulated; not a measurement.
{"formula": "K2(N3)Cl", "space_group": "P4/mbm", "property": "refractive index and optical absorption", "method": {"name": "r²SCAN by independent particles, moved to HSE06's gap, without excitons, local fields, phonons or spin–orbit coupling", "program": "dft", "known_error": "In our tests on 54 crystals with direct gaps over 1.2 eV, it missed the refractive index measured below the gap by 3% on average, while Abbe numbers were about a quarter too high, and absorption near the edge was often only half the measured."}, "notes": ["Local fields, which are strong in a molecule or a molecular ion, would lower the index most along its bonds, and can halve the birefringence.", "The onsets rest on HSE06's gap, which is too narrow in such halides, and leave out excitons, which lower a real edge and so take back part of that error. In our tests on five, that gap lay from 1.5 eV under the measured edge of absorption to 0.3 above it.", "The remaining notes are on the crystal's structure and ground state.", "r²SCAN makes azides too stable beside N₂. So an azide can seem stable though the real one would release energy by giving off N₂.", "The gap in r²SCAN is typically 20 to 30% too narrow, by our tests."], "values": {"refractive_index_at_long_wavelengths": 1.68, "electronic_permittivity": 2.83, "refractive_index_at_589_nm": 1.71, "refractive_index_at_589_nm_by_polarisation": {"across c": 1.8, "along c": 1.53}, "birefringence_at_long_wavelengths": 0.24, "birefringence_at_589_nm": 0.266, "abbe_number": 31, "onset_of_direct_absorption_at_1_per_μm_eV": 5.74, "onset_above_band_gap_eV": 0.66, "onset_of_direct_absorption_at_10_per_μm_eV": 6.11, "direct_absorption_at_589_nm_per_μm": 0, "efficiency_of_an_ideal_solar_cell_0.5_μm_thick_by_direct_absorption_percent": 0.0}, "structure": {"cell": {"a": 5.775, "c": 7.239}, "sites": [["K", "4e", 0, 0, 0.2431], ["N", "2c", 0, 0.5, 0.5], ["N", "4h", 0.1437, 0.6437, 0.5], ["Cl", "2d", 0, 0.5, 0]], "relaxed_in": "r²SCAN", "starting_structure": "a calculated one, made by putting other elements into a structure from the Materials Project or the Crystallography Open Database and relaxing it with the learned potential PET-OMat"}, "ground_state": {"method": "r²SCAN", "program": "dft", "energy_above_hull_meV_per_atom": 27, "magnetic_order": "none"}, "notes_on_the_results": {"notes": ["Every transition is moved up by 0.67 eV, which makes the least direct gap 5.07 eV, as in HSE06. That is also its band gap.", "The transition across r²SCAN's least direct gap, at Z, is forbidden or nearly so: its Kane energy 2|p|²/m is under 0.01 eV. The first transition at that point whose mean Kane energy is 1 eV or more lies 0.69 eV higher.", "Direct absorption that is under 1 per μm, but can still matter in a thick piece, begins at the least direct gap of 5.07 eV.", "Some polarisation reaches 1 per μm at 5.67 eV, and at 7.06 eV all of them do, a spread of 1.39 eV. By axis, it is first reached at 5.67 eV across c and 7.06 eV along c.", "Up to 12 eV, the mean ε₂, smoothed by 0.1 eV, has peaks of 9.0 at 6.5 eV, 2.5 at 9.9 eV and 2.6 at 11.3 eV."]}, "run_times": {"this_property": ["HSE06 single point with band energies (12 atoms, 32 k-points, bands at 1 k-point): 16 s on 16 vCPUs (Intel Xeon).", "r²SCAN single point with independent-particle optics (12 atoms, 64 k-points, 87 bands, k·p interpolation between the k-points): 25 s on 4 vCPUs (Intel Xeon).", "r²SCAN single point with independent-particle optics (12 atoms, 64 k-points, 1 k-point for the optics, 25 empty bands): 6 s on 4 vCPUs (Intel Xeon).", "Together these used 6.3 vCPU-minutes."]}}